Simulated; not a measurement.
{"formula": "K2PbRh2O6", "space_group": "C2/m", "property": "band gap under pressure", "method": {"name": "r²SCAN, from cells of slightly less and more volume with the shape and atoms relaxed, at 0 K", "program": "dft", "known_error": "In our tests of r²SCAN on nine mostly stiff crystals without moments, the gap's dE/d ln V was on average 1.0 eV from the measured one and its dE/dP 7 meV per GPa, though a soft crystal's error per GPa can be many times that."}, "notes": ["The slopes leave out spin–orbit coupling, which can change them.", "The remaining notes are on the crystal's structure and ground state.", "In our tests on compounds of Rh, Ir, Pd, Pt or Au with oxygen or a halogen, the gap in r²SCAN was typically 30 to 50% narrower than HSE06's, which may itself be too wide."], "values": {"gap_slope_with_pressure_meV_per_GPa": 33.9, "gap_slope_with_log_volume_eV": -2.75, "least_direct_gap_slope_with_log_volume_eV": -2.71, "hydrostatic_bulk_modulus_GPa": 80.9}, "structure": {"cell": {"a": 5.504, "b": 9.68, "c": 6.372, "beta": 107.77}, "sites": [["K", "4g", 0, 0.1678, 0], ["Pb", "2c", 0, 0, 0.5], ["Rh", "4h", 0, 0.3337, 0.5], ["O", "4i", 0.2964, 0, 0.3275], ["O", "8j", 0.235, 0.1791, 0.67]], "relaxed_in": "r²SCAN", "starting_structure": "a guess, made by putting other elements into another crystal's structure, and relaxing or resizing it with learned potentials"}, "ground_state": {"method": "r²SCAN", "program": "dft", "energy_above_hull_meV_per_atom": 0, "band_gap_eV": 1.39, "band_gap_with_spin_orbit_eV": 1.36, "magnetic_order": "none"}, "notes_on_the_results": {"notes": ["With 2% less and more volume (steps of 0.02 in ln V), and the shape and atoms relaxed, the pressure changes by +1.70 and −1.54 GPa, which is a bulk modulus of 80.9 GPa. Each 1% of volume changes a by 0.22%, b by 0.19% and c by 0.61%, and the angles too.", "The r²SCAN gap changes by +55 meV when squeezed and by −54 meV when stretched, so dE/d ln V is −2.75 eV and dE/dP is 33.9 meV per GPa.", "The least direct gap changes by +54 meV when squeezed and by −54 meV when stretched, so its dE/d ln V is −2.71 eV and its dE/dP is 33.4 meV per GPa."]}, "run_times": {"this_property": ["r²SCAN relaxation in a fixed cell, 7 runs (11 atoms, 240 k-points): from 10 s (1 step) to 23 s (4 steps) on 16 vCPUs (Intel Xeon), summing to 1.8 min.", "r²SCAN single point with band energies, 3 runs (11 atoms, bands at 65 k-points): from 20 s (80 k-points) to 22 s (4×4×4 k-mesh) on 4 vCPUs (Intel Xeon), summing to 64 s.", "Together these used 33 vCPU-minutes."]}}